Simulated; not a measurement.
{"formula": "CaPt2AlSn", "space_group": "P4/nmm", "property": "relaxed structure and formation energy", "method": {"name": "r²SCAN", "program": "our DFT code", "known_error": "On alloys and other crystals with few anions or none in our tests, it missed measured formation enthalpies by 0.05 eV per atom and volumes by 1.5% on average. Its competing phases and elements may have used any of our builds. Put on one zero, their energies agreed within 0.13 meV per atom in nine of ten, but about one magnetic run in fifty ended in another state."}, "notes": ["The values with spin–orbit coupling rest on a further run, with no atom moved. All the others leave it out. In our tests on six compounds, our DFT code and VASP differed by 0.01 eV per atom on average in the coupling's effect on the formation energy.", "The hull is built from a list of measured and predicted phases of these elements, in the same method. Most of those were relaxed by a learned potential and then loosely by DFT, which in a few left the potential's cell as it was.", "In our tests the cohesive energies of 22 transition metals missed by 0.4 eV per atom on average, and a compound carries its elements' errors in proportion.", "The states at the Fermi level are averaged over about 0.1 eV.", "A label such as Pt1 counts that element's sites, in the structure's order.", "The formation energy is relative to fcc Ca, fcc Pt, fcc Al and grey Sn.", "Our list of phases has no other structure of this formula, so none was compared.", "r²SCAN puts grey tin, the reference for Sn, about 0.1 eV per atom too far below white tin, the metal (against the real difference in Mehl et al., arXiv:2010.07168). So a metal's formation energy can be about 0.1 eV too high for each Sn atom, as our fit to measured intermetallics also finds, with a wide scatter. That changes its energy above the hull only where elemental Sn is a competing phase."], "values": {"formation_energy_eV_per_atom": -0.925, "energy_above_hull_meV_per_atom": 119, "cohesive_energy_eV_per_atom": 4.98, "band_gap_eV": 0.0, "states_at_fermi_level_per_eV_per_atom": 0.53, "unenhanced_sommerfeld_coefficient_mJ_per_K2_per_mol_of_atoms": 1.25, "density_g_per_cm3": 9.45, "volume_Å3_per_atom": 20.24, "magnetic_order": "none", "formation_energy_with_spin_orbit_eV_per_atom": -0.903, "band_gap_with_spin_orbit_eV": 0.0, "states_at_fermi_level_with_spin_orbit_per_eV_per_atom": 0.53, "dimensions_of_bonding": 3, "is_polar": false, "nearest_neighbours_Å": {"Pt–Al": 2.53, "Pt–Sn": 2.66, "Ca–Pt": 3.25}, "neighbours": {"Ca": "8 Pt (4 at 3.25 and 4 at 3.67 Å), 4 Sn at 3.29 Å and 4 Al at 3.41 Å", "Pt1": "4 Sn at 2.66 Å, 4 Pt at 2.99 Å and 4 Ca at 3.67 Å", "Pt2": "4 Al at 2.53 Å, 1 Sn at 2.66 Å and 4 Ca at 3.25 Å", "Al": "4 Pt at 2.53 Å, 4 Al at 2.99 Å and 4 Ca at 3.41 Å [distorted cuboctahedron]", "Sn": "5 Pt at 2.66 Å and 4 Ca at 3.29 Å"}, "lowest_mixture_of_other_formulas": [{"formula": "CaPtSn", "space_group": "Pnma", "share_of_atoms": 0.6, "formation_energy_eV_per_atom": -1.0, "structure_is_from": "the Materials Project"}, {"formula": "PtAl", "space_group": "P2_13", "share_of_atoms": 0.4, "formation_energy_eV_per_atom": -1.11, "structure_is_from": "the Materials Project"}], "energy_above_that_mixture_meV_per_atom": 119}, "structure": {"origin_choice": 2, "cell": {"a": 4.223, "c": 11.353}, "sites": [["Ca", "2c", 0.25, 0.25, 0.2646], ["Pt", "2a", 0.75, 0.25, 0], ["Pt", "2c", 0.25, 0.25, 0.6227], ["Al", "2b", 0.75, 0.25, 0.5], ["Sn", "2c", 0.25, 0.25, 0.857]], "relaxed_in": "r²SCAN", "before_relaxation": {"source": "a guess, made by putting other elements into a known structure and scaling its cell", "space_group": "P2_1/m", "cell": {"a": 4.668, "b": 4.503, "c": 10.17, "beta": 92.87}, "sites": [["Ca", "2e", 0.2339, 0.25, 0.2431], ["Pt", "2e", 0.2686, 0.25, 0.6352], ["Pt", "2e", 0.8181, 0.25, 0.0024], ["Al", "2e", 0.7546, 0.25, 0.5033], ["Sn", "2e", 0.305, 0.25, 0.886]]}}, "notes_on_the_results": {"notes": ["DFT reaches this structure both by itself and after a learned potential has taken the relaxation's first steps. No distortion of lower symmetry was looked for, except any that an order of spins or orbitals brings, so the crystal may be unstable against one.", "The crystal's relaxation began in space group P2_1/m with 10 atoms in the primitive cell, and ended within 0.03 Å of the higher symmetry of space group P4/nmm.", "No lower state came from starting with parallel or opposed spins."]}, "run_times": {"relaxation_and_ground_state": ["The learned potential PET-MAD, first guess at the structure, which DFT may not use (10 atoms): 15 s on 4 vCPUs (AMD EPYC).", "Our DFT code, r²SCAN single point, 3 runs (10 atoms): from 14 s (144 k-points, light settings) to 21 s (50 k-points, spin-polarised) on 4 vCPUs (Intel Xeon), summing to 55 s.", "Our DFT code, r²SCAN single point, 7 runs (spin-polarised, light settings): from 10 s (10 atoms, 144 k-points) to 23 s (20 atoms, 72 k-points) on 16 vCPUs, summing to 1.9 min.", "Our DFT code, r²SCAN relaxation, 5 runs (10 atoms): from 12 s (80 k-points, 4 steps) to 31 s (432 k-points, 6 steps) on 16 vCPUs (Intel Xeon), summing to 1.8 min.", "Our DFT code, r²SCAN single point with band energies (10 atoms, 240 k-points, bands at 303 k-points): 17 s on 16 vCPUs (Intel Xeon).", "Our DFT code, r²SCAN single point with density of states (10 atoms, 96 k-points, 768-point k-mesh for the density of states): 20 s on 16 vCPUs (Intel Xeon).", "Our DFT code, r²SCAN+SOC single point with density of states (10 atoms, 96 k-points, 768-point k-mesh for the density of states): 58 s on 16 vCPUs (Intel Xeon).", "Together these used 89 vCPU-minutes."]}}